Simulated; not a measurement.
{"formula": "KNpS2", "space_group": "R-3m", "property": "refractive index and optical absorption", "method": {"name": "r²SCAN+rVV10 by independent particles, moved to HSE06's gap, without excitons, local fields, phonons or spin–orbit coupling", "program": "dft", "known_error": "In our test on PbTe, whose gap spin–orbit coupling nearly closes, this method falsely made it a solar cell of 28% efficiency."}, "notes": ["Spin–orbit coupling, which is left out, splits a partly filled f shell, and may change the gap and this spectrum markedly.", "The onsets share the error of HSE06's gap. We have no test on such magnets, and in our tests on four magnetic dioxides of actinides HSE06 missed the measured gap by 0.3 eV on average.", "Coordinates of k are in the reciprocal axes of the conventional cell.", "The remaining notes are on the crystal's structure and ground state.", "A partly filled 5f shell has several states in r²SCAN, and a calculation can end in one that is up to 0.1 eV per atom above the lowest, with another gap and another ranking of the magnetic orders.", "The ground state's moments on neptunium are the spins alone, without the orbital moments that spin–orbit coupling brings. The real moments on neptunium, and their order, may be quite different, or they may vanish.", "r²SCAN puts the filled 5f levels of neptunium too high and the empty ones too low, so the real gap may be much wider than r²SCAN's.", "The ground state's two gaps alone don't show whether spin–orbit coupling has inverted the bands.", "With spin–orbit coupling a gap in r²SCAN+rVV10 is usually too narrow, unless the bands are inverted, so it needn't be nearer the real one than the gap without.", "r²SCAN+rVV10 can choose the wrong magnetic order, or give one to a crystal that really has none."], "caution": "Some of these results are doubtful; see the notes after them.", "values": {"refractive_index_at_long_wavelengths": 2.47, "electronic_permittivity": 6.16, "refractive_index_at_589_nm": 2.35, "refractive_index_at_589_nm_by_polarisation": {"across c": 2.2, "along c": 2.21}, "birefringence_at_long_wavelengths": 0.669, "birefringence_at_589_nm": 0.345, "abbe_number": null, "onset_of_direct_absorption_at_1_per_μm_eV": 1.38, "onset_above_band_gap_eV": 0.02, "onset_of_direct_absorption_at_10_per_μm_eV": 1.7, "direct_absorption_at_589_nm_per_μm": 23, "efficiency_of_an_ideal_solar_cell_0.5_μm_thick_by_direct_absorption_percent": 32.6}, "structure": {"cell": {"a": 4.143, "c": 21.844}, "sites": [["K", "3a", 0, 0, 0], ["Np", "3b", 0, 0, 0.5], ["S", "6c", 0, 0, 0.2363]], "relaxed_in": "r²SCAN+rVV10", "starting_structure": "a calculated one from the Alexandria database"}, "ground_state": {"method": "r²SCAN+rVV10", "program": "dft", "energy_above_hull_meV_per_atom": 0, "magnetic_order": "ferromagnetic", "kind_of_order_is_decided_in_this_method": false}, "notes_on_the_results": {"notes": ["Spin–orbit coupling takes much of r²SCAN+rVV10's gap, so this spectrum, which lacks it, may be far from the real one.", "Every transition is moved up by 0.84 eV, which makes the least direct gap 1.38 eV, as in HSE06. The band gap in HSE06 is 1.36 eV, and without phonons nothing is absorbed between the two.", "The transition across r²SCAN+rVV10's least direct gap, at the zone-boundary point k = (0, 0.5, 1), is allowed: its Kane energy 2|p|²/m is 1.05 eV, as a mean over polarisations (1.6 across c and 0.00 along c).", "Some polarisation reaches 1 per μm at 1.38 eV, and at 1.50 eV all of them do, a spread of 0.12 eV. By axis, it is first reached at 1.38 eV across c and 1.50 eV along c.", "Up to 8 eV, the mean ε₂, smoothed by 0.1 eV, has peaks of 4.7 at 2.0 eV, 2.6 at 2.9 eV and 5.0 at 6.4 eV.", "Light of 589 nm lies above the direct gap, so the index there is the real part of a complex one, which we haven't tested and which can change fast with the wavelength. The mean index doesn't rise from 656 nm to 486, where it is 2.73 and 2.08, so it has no Abbe number.", "The mean indices, the absorption, its onsets and the efficiency are from n and k averaged over the three principal polarisations, whose permittivities are the eigenvalues of the complex tensor. The electronic permittivity is the mean of those eigenvalues in the static limit, and so needn't be the mean index squared. At 589 nm the three polarisations have indices of 2.21, 2.26 and 2.56, and coefficients 4πk/λ of 2.9, 56 and 8.7 per μm. The calculated state has less symmetry than the space group, so the principal polarisations aren't those that the space group singles out, and this spectrum is that of one domain. A figure across c is from ε averaged over that plane. The onsets that are given for single polarisations are for linear ones, which needn't be these. Where the polarisations differ much, a real film or powder can be far from their mean, depending on its grains' size and orientation. Strong transitions at lower photon energies push at least one polarisation's ε₁ near or below zero there. Local fields and those transitions' lifetimes would move and weaken that resonance, so the values at this wavelength are only rough.", "Sunlight (AM1.5G) offers 34.3 mA/cm² above the band gap of 1.36 eV, of which a film 500 nm thick on a mirror, with no reflection at its front, absorbs 33.3. With only the radiative loss of a perfect absorber with that gap, a film's efficiency would be 32.6%. That is as uncertain as the absorption near the edge.", "The shift exceeds the gap that it corrects, so the strength of the absorption near the edge is uncertain. Where that absorption is strong, the index is uncertain too, even at long wavelengths. In a magnet one shift for all transitions is crude, and those within an ion's own shell, which colour many such crystals, are missing. Its magnetic order, with its orbitals, has less symmetry than the given structure, and so adds to any difference between polarisations. Domains, or warmth, would average that part out. With Np, spin–orbit coupling could lower the edge by anything from almost nothing to about 1.2 eV, and no value from this spectrum is corrected for that. If p, d or f levels of Np form a band edge, spin–orbit coupling mixes them, which can shrink the spread between polarisations. r²SCAN+rVV10 misplaces the f levels of Np, so the transitions from or to them are unreliable.", "The order of its orbitals, or a slight distortion, splits polarisations that the given structure makes alike, so the spread of the onsets is unsure, and the birefringence may owe something to that order.", "The remaining notes are on the crystal's structure and ground state.", "The magnetic order is undecided, since the lowest states are too close to rank with confidence."]}, "run_times": {"this_property": ["HSE06 single point with band energies, 2 runs (4 atoms, 64 k-points, bands at 4 k-points, spin-polarised): 80 s to 1.9 min each on 16 vCPUs.", "PBEsol+U single point, 2 runs (4 atoms, 24 k-points, spin-polarised): 3 to 23 s each on 4 vCPUs (AMD EPYC).", "PBEsol+U search for the lowest filling of the orbitals (4 atoms, 24 k-points, spin-polarised, light settings): 38 s on 4 vCPUs (Intel Xeon).", "r²SCAN+rVV10 single point with independent-particle optics, 2 runs (4 atoms, 384 k-points, spin-polarised): 70 s (1 k-point for the optics, 19 empty bands) and 7.0 min (33 empty bands, k·p interpolation between the k-points) on 4 vCPUs (AMD EPYC).", "Together these used 88 vCPU-minutes."]}}